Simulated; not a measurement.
{"material": "amorphous SiO₂/largely crystalline HfO₂ with an oxide layer of 50% Li and 50% Sn, at 3.6×10¹⁴ cations/cm²", "family": "thinner and thicker dipole layers between amorphous silica and largely crystalline hafnia", "design": {"dopant": "Sn", "codopant": "Li", "share": 50, "cations": 4}, "added_cations_1e14_per_cm2": {"Li": 1.81, "Sn": 1.81}, "method": "Learned potentials made this structure. NEP89 quenched the two films, and PET-MAD relaxed them, and then, with every mass set to 25 u, melted the middle of the stack at 5000 K, held it at 3200 K for 4.5 ps, cooled it to 1400 K in 9 ps and then to 100 K, and relaxed it. r²SCAN at 500 eV (PAW, Γ point, dipole correction) then relaxed it for up to 12 steps, towards 0.12 eV/Å. Atoms tagged 0 stayed where the potentials put them, and those tagged 2 moved as one body. The undoped stacks' and crystalline oxides' values were calculated beforehand in the DFT code, with the same PAW files. A threshold shift is the vacuum step of a blank, which is the same stack with a layer of HfO₂, less this stack's. The blank's layer has as many cations as this one. What HSE06 adds to the blank is taken from a blank with eight. No cell was tested for whether bonds still join the silica to the hafnia.", "check_against_measurements": "At this dose the method failed its check. With La, Al and Y, mean shifts from the blank were 0.165 V off, where predicting no shift gives 0.166, though the three came out in the measured order. From the stack with no layer, which wasn't the check's zero, they were 0.05 V off. The measured values were interpolated or scaled from other doses, and the other elements and quantities are unchecked at this one. No measured shift was compared for Li. No measured shift was compared for Sn.", "limits": "There is no silicon channel, gate metal or fixed charge, and the layer was put at the interface by hand. The potentials have no explicit long-range electrostatics. PET-MAD's energies favour large dipoles more than r²SCAN's do, so it probably exaggerates differences between layers. The slab's free faces can set its gap. The melt's height is fixed by an assumed volume for each oxide, which the added thickness mostly repeats.", "note": "This is one small glass. Its step scatters from glass to glass by 0.6 to 1.2 V, depending on the layer, so only the mean of many is a prediction. A state's shares are as the DFT code divides it among the atoms, and another division would give other shares.", "zero_of_the_shifts": "The blank only adds HfO₂ to HfO₂, which should shift nothing, yet its vacuum step lies 0.21 ± 0.05 V from that of the stack with no layer, for an unknown cause. So the zero of these shifts is unsure by about that much, and those from the blank were mostly more negative than the measured ones.", "threshold_shift_of_all_cells_V": {"mean": -0.306, "standard_error": 0.077, "cells": 124, "mean_from_the_stack_with_no_layer": -0.094}, "r2SCAN": {"vacuum_step_hafnia_less_silica_eV": -1.526, "slab_gap_eV": 2.476, "highest_filled_state_shares": {"O": 0.93, "Si": 0.05, "Hf": 0.0, "Sn": 0.0, "Li": 0.02}, "lowest_empty_state_shares": {"O": 0.57, "Si": 0.03, "Hf": 0.08, "Sn": 0.3, "Li": 0.02}, "threshold_shift_V": 0.135, "largest_force_left_eV_per_angstrom": 0.097, "dopants": {"Li": {"effective_coordination_number": 1.98, "oxygen_bond_angstrom": 1.876, "share_of_its_oxygens_on_Si": 1.0, "share_of_its_oxygens_on_Hf": 0.25}, "Sn": {"effective_coordination_number": 4.32, "oxygen_bond_angstrom": 1.983, "share_of_its_oxygens_on_Si": 0.56, "share_of_its_oxygens_on_Hf": 0.44}}, "Si_O_Si_bridges": 43, "oxygens_on_one_Si": 11, "O_O_bonds": 0}, "structure_from_the_learned_potentials": {"cell_angstrom": [10.5, 10.5, 28.0], "elements": "O O O O O O O O O O Si O O Si O Si O Si Si Si O O Si O Si Si O O O O O O O O O Si Si Si Si O O O O Si Si Si Si O O O O O O Si O Si Si Si O Si Si O O O Si O O O O O O O O O Hf O O Hf O O O O Hf Hf O Hf Hf O O O O O O O Hf Hf Hf O O O Hf O O O O Hf O O O O O Hf Hf O O O O Hf O O O Hf Hf O O Hf Hf O O O Hf O Hf O O Hf Hf O Hf O Hf O O O Sn Li O O O O Sn O Li", "tags": "111111010110011001101100110001111110100000001100101011010100010101000000212212122222111121121111122112211112221212222211212122112222211111212211111111111", "positions_angstrom": [[9.101, 6.16, 11.532], [3.644, 4.503, 12.703], [9.677, 10.107, 11.072], [1.561, 0.26, 10.05], [10.196, 3.973, 10.672], [7.719, 4.882, 13.465], [4.453, 9.65, 6.996], [1.391, 8.484, 14.411], [8.537, 1.467, 6.548], [7.442, 9.721, 12.274], [3.117, 5.695, 11.7], [7.376, 3.233, 5.235], [0.946, 4.693, 7.236], [4.565, 9.234, 14.245], [5.546, 0.212, 10.801], [6.876, 3.673, 9.158], [5.668, 2.308, 6.76], [6.025, 9.399, 11.615], [1.281, 3.653, 10.566], [7.638, 4.477, 6.276], [7.607, 4.606, 10.229], [6.951, 2.114, 9.644], [7.037, 1.801, 6.02], [3.736, 7.984, 9.055], [2.411, 7.298, 14.157], [0.103, 10.327, 9.736], [4.227, 7.091, 6.648], [0.634, 2.072, 6.828], [2.06, 8.692, 7.13], [9.531, 10.476, 13.785], [2.059, 5.091, 10.644], [4.435, 6.249, 10.959], [1.143, 4.052, 13.487], [2.092, 2.679, 11.64], [9.504, 8.119, 13.001], [10.15, 5.696, 7.26], [9.055, 9.644, 12.452], [1.544, 3.213, 7.566], [5.978, 0.838, 9.407], [6.539, 0.26, 5.643], [0.088, 8.867, 8.962], [5.784, 6.479, 8.625], [7.687, 3.846, 7.774], [4.573, 2.698, 7.886], [7.033, 7.915, 14.894], [4.983, 7.239, 9.801], [0.469, 8.68, 7.38], [9.09, 5.178, 6.135], [6.059, 8.191, 10.542], [5.279, 3.87, 8.8], [7.28, 7.283, 13.386], [10.352, 9.984, 6.604], [3.046, 2.476, 14.328], [2.535, 3.333, 13.101], [9.738, 0.863, 8.735], [8.729, 6.466, 13.094], [5.798, 6.813, 7.018], [9.149, 5.159, 10.258], [4.536, 1.378, 8.841], [9.944, 0.983, 7.134], [3.575, 8.362, 7.466], [6.241, 6.654, 15.507], [6.461, 5.6, 6.189], [3.613, 10.424, 14.649], [6.073, 9.755, 6.859], [4.658, 0.032, 17.009], [9.519, 5.755, 8.753], [6.605, 8.215, 6.707], [3.15, 3.108, 7.225], [6.627, 10.364, 8.275], [1.504, 2.949, 9.153], [10.481, 7.232, 6.863], [4.572, 1.406, 20.948], [1.236, 4.691, 17.019], [1.07, 8.127, 22.338], [1.067, 9.38, 20.754], [8.394, 8.263, 15.702], [6.318, 5.542, 21.237], [2.783, 2.72, 18.991], [1.072, 6.655, 20.95], [6.318, 4.167, 22.708], [8.066, 9.382, 20.755], [9.819, 5.544, 21.238], [4.571, 2.875, 22.339], [6.83, 2.316, 15.545], [1.092, 3.704, 18.746], [0.462, 4.726, 15.142], [9.854, 5.157, 19.17], [8.069, 6.658, 20.947], [9.73, 6.064, 14.379], [9.714, 2.772, 18.373], [1.072, 4.129, 20.758], [9.635, 8.165, 18.761], [6.392, 5.326, 19.143], [2.714, 6.221, 17.271], [0.838, 9.186, 18.571], [3.176, 1.352, 15.986], [2.821, 1.727, 22.765], [2.819, 4.168, 22.716], [9.93, 0.254, 18.989], [8.188, 4.151, 18.7], [9.814, 1.729, 22.765], [2.821, 6.979, 22.765], [6.282, 0.088, 19.093], [4.464, 2.494, 16.939], [9.938, 1.33, 17.0], [7.694, 4.969, 16.895], [6.319, 9.419, 22.713], [8.07, 1.41, 20.939], [4.569, 6.657, 20.946], [2.768, 10.044, 19.017], [9.817, 0.293, 21.238], [4.473, 3.695, 18.636], [6.318, 6.976, 22.764], [9.819, 6.978, 22.764], [4.575, 9.382, 20.753], [4.566, 4.13, 20.756], [2.819, 0.293, 21.238], [4.253, 7.528, 17.783], [1.382, 1.795, 16.778], [1.068, 1.405, 20.954], [4.618, 9.337, 18.597], [4.571, 8.126, 22.337], [2.143, 6.051, 15.176], [2.82, 9.42, 22.706], [8.069, 2.877, 22.334], [6.238, 1.348, 17.209], [9.646, 3.174, 15.596], [8.069, 4.134, 20.752], [6.324, 1.726, 22.762], [8.068, 8.127, 22.339], [9.818, 4.17, 22.709], [6.322, 0.29, 21.237], [2.725, 5.286, 19.091], [3.894, 7.785, 14.583], [8.16, 9.407, 18.618], [6.016, 6.413, 17.466], [8.075, 0.391, 17.114], [1.069, 2.878, 22.342], [6.459, 2.807, 18.564], [2.82, 5.54, 21.242], [9.814, 9.42, 22.71], [1.568, 7.733, 17.506], [6.629, 8.179, 18.215], [7.808, 3.925, 15.172], [5.978, 5.795, 13.456], [4.501, 5.075, 17.153], [6.062, 9.215, 14.904], [4.826, 9.159, 12.646], [2.413, 6.828, 12.605], [10.1, 8.948, 14.948], [0.16, 9.921, 16.618], [3.028, 1.076, 10.336]]}, "structure_after_r2SCAN": {"cell_angstrom": [10.5, 10.5, 28.0], "elements": "O O O O O O O O O O Si O O Si O Si O Si Si Si O O Si O Si Si O O O O O O O O O Si Si Si Si O O O O Si Si Si Si O O O O O O Si O Si Si Si O Si Si O O O Si O O O O O O O O O Hf O O Hf O O O O Hf Hf O Hf Hf O O O O O O O Hf Hf Hf O O O Hf O O O O Hf O O O O O Hf Hf O O O O Hf O O O Hf Hf O O Hf Hf O O O Hf O Hf O O Hf Hf O Hf O Hf O O O Sn Li O O O O Sn O Li", "tags": "111111010110011001101100110001111110100000001100101011010100010101000000212212122222111121121111122112211112221212222211212122112222211111212211111111111", "positions_angstrom": [[9.053, 6.195, 11.506], [3.559, 4.597, 12.709], [9.602, 10.111, 11.044], [1.524, 0.26, 10.102], [10.182, 3.994, 10.675], [7.591, 4.949, 13.388], [4.453, 9.65, 6.996], [1.26, 8.53, 14.377], [8.537, 1.467, 6.548], [7.375, 9.781, 12.292], [3.051, 5.762, 11.669], [7.376, 3.233, 5.235], [0.946, 4.693, 7.236], [4.438, 9.263, 14.193], [5.52, 0.217, 10.789], [6.876, 3.673, 9.158], [5.668, 2.308, 6.76], [5.983, 9.409, 11.611], [1.264, 3.687, 10.545], [7.638, 4.477, 6.276], [7.597, 4.607, 10.227], [6.952, 2.113, 9.642], [7.037, 1.801, 6.02], [3.736, 7.984, 9.055], [2.274, 7.346, 14.094], [0.08, 10.324, 9.746], [4.227, 7.091, 6.648], [0.634, 2.072, 6.828], [2.06, 8.692, 7.13], [9.465, 10.507, 13.77], [2.031, 5.132, 10.591], [4.406, 6.286, 10.968], [1.065, 4.028, 13.484], [2.086, 2.732, 11.619], [9.395, 8.152, 12.978], [10.15, 5.696, 7.26], [8.986, 9.689, 12.435], [1.544, 3.213, 7.566], [5.978, 0.838, 9.407], [6.539, 0.26, 5.643], [0.088, 8.867, 8.962], [5.784, 6.479, 8.625], [7.687, 3.846, 7.774], [4.573, 2.698, 7.886], [6.898, 7.95, 14.839], [4.983, 7.248, 9.799], [0.469, 8.68, 7.38], [9.09, 5.178, 6.135], [6.058, 8.2, 10.539], [5.279, 3.87, 8.8], [7.161, 7.342, 13.324], [10.352, 9.984, 6.604], [3.05, 2.533, 14.285], [2.491, 3.388, 13.084], [9.738, 0.863, 8.735], [8.611, 6.514, 13.046], [5.798, 6.813, 7.018], [9.13, 5.174, 10.253], [4.536, 1.378, 8.841], [9.944, 0.983, 7.134], [3.575, 8.362, 7.466], [6.088, 6.681, 15.421], [6.461, 5.6, 6.189], [3.469, 10.45, 14.564], [6.073, 9.755, 6.859], [4.496, 0.082, 16.927], [9.519, 5.755, 8.753], [6.605, 8.215, 6.707], [3.15, 3.108, 7.225], [6.627, 10.364, 8.275], [1.504, 2.949, 9.153], [10.481, 7.232, 6.863], [4.358, 1.504, 20.881], [1.048, 4.756, 16.951], [0.856, 8.225, 22.271], [0.854, 9.479, 20.688], [8.251, 8.287, 15.66], [6.105, 5.64, 21.17], [2.552, 2.818, 18.928], [0.858, 6.753, 20.883], [6.104, 4.265, 22.641], [7.852, 9.481, 20.688], [9.606, 5.642, 21.17], [4.358, 2.973, 22.272], [6.605, 2.446, 15.499], [0.87, 3.809, 18.693], [0.309, 4.747, 15.081], [9.639, 5.24, 19.106], [7.855, 6.756, 20.88], [9.591, 6.1, 14.342], [9.512, 2.861, 18.261], [0.859, 4.227, 20.691], [9.432, 8.262, 18.74], [6.192, 5.428, 19.072], [2.517, 6.296, 17.192], [0.634, 9.266, 18.511], [3.013, 1.376, 15.905], [2.608, 1.826, 22.698], [2.605, 4.266, 22.649], [9.727, 0.347, 18.916], [7.984, 4.223, 18.635], [9.601, 1.827, 22.698], [2.608, 7.077, 22.698], [6.081, 0.178, 19.026], [4.241, 2.533, 16.927], [9.743, 1.407, 16.893], [7.513, 5.034, 16.832], [6.105, 9.517, 22.646], [7.856, 1.508, 20.872], [4.356, 6.755, 20.879], [2.57, 10.133, 18.941], [9.603, 0.391, 21.171], [4.256, 3.774, 18.574], [6.104, 7.074, 22.697], [9.606, 7.076, 22.696], [4.362, 9.48, 20.686], [4.353, 4.228, 20.69], [2.605, 0.391, 21.17], [4.053, 7.596, 17.734], [1.194, 1.817, 16.614], [0.855, 1.503, 20.888], [4.424, 9.414, 18.524], [4.357, 8.225, 22.27], [1.976, 6.096, 15.098], [2.606, 9.518, 22.639], [7.856, 2.975, 22.267], [6.044, 1.439, 17.154], [9.452, 3.213, 15.505], [7.856, 4.233, 20.685], [6.11, 1.824, 22.695], [7.855, 8.225, 22.272], [9.604, 4.268, 22.642], [6.108, 0.388, 21.17], [2.506, 5.381, 19.023], [3.755, 7.821, 14.535], [7.959, 9.496, 18.549], [5.815, 6.495, 17.391], [7.879, 0.482, 17.028], [0.856, 2.976, 22.275], [6.257, 2.894, 18.512], [2.607, 5.638, 21.175], [9.601, 9.518, 22.643], [1.365, 7.802, 17.45], [6.428, 8.27, 18.124], [7.639, 4.01, 15.101], [5.855, 5.872, 13.384], [4.302, 5.146, 17.085], [5.924, 9.247, 14.877], [4.757, 9.158, 12.606], [2.3, 6.895, 12.535], [9.969, 8.959, 14.927], [-0.038, 9.968, 16.582], [2.975, 1.127, 10.327]]}, "run_times": ["melt and quench of 2 cells with the learned potential PET-MAD, 64 runs (153 atoms): 2,410 to 6,810 s each on 4 vCPUs (AMD EPYC, Intel Xeon).", "r²SCAN relaxation, 128 runs (153 atoms): 100 to 807 s each on 16 vCPUs (AMD EPYC, Intel Xeon).", "HSE06 single point, 4 runs (153 atoms): 536 to 932 s each on 16 vCPUs (AMD EPYC, Intel Xeon)."]}